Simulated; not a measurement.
{"formula": "CaV2As2", "space_group": "I4/mmm", "property": "plasma frequency and Fermi velocity", "method": {"name": "r²SCAN", "program": "The DFT code and BoltzTraP2 26.3.1", "known_error": "In our tests on 28 metals, its plasma frequencies missed the measured ones by 13% in the median and were mostly too high, most of all in the magnets Fe and FeSn, at 1.7 and 2.6 times the measured."}, "notes": ["BoltzTraP2 interpolated the bands from 126 irreducible k-points. The sums over the Fermi surface are at 300 K, without spin–orbit coupling. The plasma frequency is Drude's, unscreened. All electrons are taken to have one mean free path λ, which isn't calculated. Correlations that make electrons heavier are left out.", "These are the figures of the magnetic order that is given, and can change much with that order."], "caution": "The crystal's structure or ground state is in some doubt; see the notes after the results.", "values": {"plasma_frequency_eV": 3.04, "rms_fermi_velocity_1e5_m_per_s": 3.44, "resistivity_times_mean_free_path_1e-16_ohm_m2": 20.7, "lowest_plasma_frequency_eV": 1.49, "highest_plasma_frequency_eV": 3.57, "resistivity_times_mean_free_path_along_best_axis_1e-16_ohm_m2": 15.6, "resistivity_times_mean_free_path_along_worst_axis_1e-16_ohm_m2": 60.0}, "structure": {"cell": {"a": 3.86, "c": 12.81}, "sites": [["Ca", "2a", 0, 0, 0], ["V", "4d", 0, 0.5, 0.25], ["As", "4e", 0, 0, 0.3747]], "relaxed_in": "r²SCAN", "starting_structure": "a calculated one from the Open Quantum Materials Database"}, "ground_state": {"method": "r²SCAN", "program": "dft", "energy_above_hull_meV_per_atom": 73, "magnetic_order": "antiferromagnetic"}, "notes_on_the_results": {"notes": ["The plasma frequency is 3.57 eV in the ab plane and 1.49 along c, with a root mean square of 3.04. On their own k-mesh, these sums have 0.57 states per eV and atom at the Fermi level.", "The resistivity times λ is 15.6 × 10⁻¹⁶ Ω m² in the ab plane and 60.0 along c, with a harmonic mean of 20.7.", "The remaining notes are on the crystal's structure and ground state.", "Only some starts reach its moments, and DFT often gives such a metal moments that the real one lacks, so this one's may not be real."]}, "run_times": {"this_property": ["r²SCAN single point with band energies, 3 runs (10 atoms, 512 k-points, spin-polarised): from 22 s (bands at 56 k-points) to 25 s (bands at 320 k-points) on 16 vCPUs, summing to 71 s.", "BoltzTraP2, band interpolation and Boltzmann transport, 2 runs (10 atoms, 16 bands): 7 s (56 irreducible k-points) and 7 s (126 irreducible k-points) on 4 vCPUs (AMD EPYC).", "Together these used 20 vCPU-minutes."]}}